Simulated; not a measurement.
{"layers_of": "NbCp", "formula": "NbC5H5", "series": "Only the coverage changes.", "abbreviations": {"Cp": "cyclopentadienyl, C5H5"}, "face": "NbSi₂(10-12)", "about": "Part of a network of reactions for the thermal atomic layer deposition of NbSi2 on itself. The slab was cut from the crystal at rev-vdW-DF2's lattice (a = 4.810, c = 6.607 Å), and is 7.6 Å thick, with its lowest 52% of atoms held and Si outermost. In rev-vdW-DF2 it had the lowest surface energy, by only 1 to 3%, of 24 endings of 6 low-index faces that aren't polar, each in its smallest cell, at chemical potentials midway between those of the film's equilibria with its two neighbouring solids. In rev-vdW-DF2's tests of this slab with Cl, CO and an adatom, a finer k-mesh than the energies' moved an energy of adsorption by up to 0.006 eV (0.5%), a wider cell (where the site was the same) by 0.01 eV (1.0%), and more held layers by 0.03 eV (2.5%), where the percentages are of those energies' mean size.", "method": "Plane-wave PAW DFT in our DFT code. rev-vdW-DF2 made the structures and vibrations, from starts that learned potentials proposed, and r²SCAN+rVV10, optB88-vdW and RPBE are single points on those structures. optB88-vdW is close kin to rev-vdW-DF2, so their agreement shows little. RPBE has no dispersion, so it binds large fragments too weakly, to the slab and to each other. A star marks what is adsorbed. Energies are electronic, with no zero-point energy unless they say so. PET-MAD ran with D3 dispersion. The slab is Nb36Si80, with its lowest 60 atoms held, in a cell of 2.05 nm² by 27.5 Å, with a dipole correction. Its k-mesh is 2×2 shifted for structures and 2×2 shifted for energies, which are extrapolated from a Gaussian smearing of 0.2 eV. Each energy had a search for lower electronic states. rev-vdW-DF2's also tested for a magnet, and the other methods have spin only where it found one. Each layer is the lowest that was found with every copy whole and touching the slab, and with no atom of the slab over about 1.8 Å from its site. It has to repeat with the cell, so an order that doesn't fit is missed. Copies may not come within bonding distance, of about 1.25 single bonds, except by metal, Si or B atoms, or as bare P. Nothing here tests a layer against breaking up, or against a compound of the film. The cell holds only a few copies, and some counts can't pack evenly in it. So where the binding jumps, and by how much, depends on the cell as well as on the ligand. ", "known_errors": ["Against 9 binding energies of H, O and small molecules on Ru, Rh and Ir, derived from measurements, the mean absolute error was 0.33 eV (29% of the mean size) in rev-vdW-DF2, 0.49 (43%) in r²SCAN+rVV10, 0.33 (29%) in optB88-vdW and 0.29 (25%) in RPBE. In rev-vdW-DF2, all of them were too strong. RPBE's error is mostly that of NH₃ and two alkanes, which it binds too weakly or not at all. In rev-vdW-DF2, 7 differences between them of over 0.2 eV (0.61 on average) were 25% off, and 100% had the right sign. So rev-vdW-DF2 missed our pass mark (0.2 eV and 25%, with differences under 50% off and 85% right in sign). Trends between faces are barely tested. No measured case had a halogen, a precursor or a large ligand, or was on Mo or a compound.", "Against the 7 densest layers seen in vacuum on Ru and Rh, the mean absolute error was 0.10 of a layer (17% of the mean size) in rev-vdW-DF2, 0.14 (23%) in r²SCAN+rVV10, 0.10 (17%) in optB88-vdW and 0.08 (14%) in RPBE. Ours end where one more molecule binds by under 30 kT, partly at assumed temperatures, and Cl's and Br's were 56% and 31% too dense in rev-vdW-DF2, though slow sticking may limit the measured ones. Against 2 measured falls of binding with coverage on Ru, the mean absolute error was 0.18 eV (41% of the mean size) in rev-vdW-DF2, 0.15 (34%) in r²SCAN+rVV10, 0.18 (40%) in optB88-vdW and 0.07 (16%) in RPBE. So rev-vdW-DF2 met our pass mark (20% in the layers, and 0.2 eV and 50% in the falls). No measured case was of a large ligand, or on Mo or a compound.", "For 42 random fragments and faces, a search twice as long from another seed differed by 0.010 eV a copy on average over 216 counts (4% of their mean change with coverage), and 0.24 at worst, where no atom of the slab had moved by over 0.8 Å. Where one had, it was 0.037 eV a copy on average over 69 counts (11% of their mean change with coverage), and 0.23 at worst.", "In 54 random cases with no spin in the narrower cells, VASP's r²SCAN+rVV10 gave the changes in a copy's mean energy with coverage within 0.011 eV of this program's on average (2.4% of their mean size), and 0.05 eV at worst."], "search": "At each count the learned potential PET-MAD began 48 to 96 relaxations, of ordered and random arrangements and of changes to the lowest. Another learned potential also ranked the lowest, with short anneals. DFT relaxed up to 4 of each count, and a lower one may exist.", "reaction": "Nb(solid) + 5 CH4(g) → Nb(Cp)* + 7.5 H2(g)", "how_to_read": "A further copy's energy is the mean for those added since the row before. Structures have z from the clean slab's highest atom, and leave out H. Distances between copies leave out H.", "clean_face_in_rev-vdW-DF2": {"sides_Å": [[14.34, 0.0], [-1.43, 14.27]], "repeats_of_its_smallest_cell": 4, "work_function_eV": 4.98, "highest_atoms_Å": "Si 9.18 9.56 -2.35; Si 5.95 6.00 -2.35; Si 2.72 2.43 -2.35; Si 12.40 13.13 -2.35; Si 12.16 8.46 -1.90; Si 8.94 4.89 -1.90; Si 5.71 1.33 -1.90; Si 1.05 12.03 -1.90; Si 13.69 5.47 -1.39; Si 10.46 1.90 -1.39; Si 5.80 12.60 -1.39; Si 2.58 9.03 -1.39; Nb 0.31 1.38 -1.57; Nb 9.99 12.09 -1.57; Nb 6.76 8.52 -1.57; Nb 3.53 4.95 -1.57; Nb 9.81 7.34 -1.20; Nb 6.58 3.77 -1.20; Nb 3.36 0.20 -1.20; Nb 13.04 10.90 -1.20; Nb 11.19 4.46 -0.74; Nb 7.96 0.89 -0.74; Nb 3.31 11.59 -0.74; Nb 0.08 8.02 -0.74; Si 1.16 3.79 -0.66; Si 12.27 0.23 -0.66; Si 7.61 10.93 -0.66; Si 4.39 7.36 -0.66; Si 10.66 9.77 -0.40; Si 7.43 6.20 -0.40; Si 4.20 2.64 -0.40; Si -0.46 13.34 -0.40; Si 12.81 2.60 -0.02; Si 8.15 13.30 -0.03; Si 4.92 9.73 -0.02; Si 1.69 6.17 -0.03; Si 12.15 6.87 0.00; Si 8.92 3.30 0.00; Si 4.26 14.00 0.00; Si 1.03 10.43 0.00"}, "layers": [{"copies": 1, "per_nm²": 0.5, "each_further_copy_eV": {"rev-vdW-DF2": 3.26, "r²SCAN+rVV10": 3.7, "optB88-vdW": 3.31, "RPBE": 4.36, "range": "1.10 eV, 30% of their mean size (0.44 eV without RPBE)", "signs": "agree"}, "in_rev-vdW-DF2": {"copies_by_their_bonds": {"Nb to 2 Nb and 5 Si": 1}, "bonds_to_the_slab_Å": {"Nb–Nb": "3.21 to 3.32", "Nb–Si": "2.58 to 2.79"}, "mean_bader_charge_e": 0.71, "work_function_eV": 4.51, "largest_move_of_a_slab_atom_Å": 0.39, "structure_Å": "Nb 2.79 8.90 0.99; C 3.74 7.73 2.90; C 2.32 7.65 3.03; C 1.81 8.96 3.19; C 2.92 9.87 3.17; C 4.11 9.10 3.01"}}, {"copies": 2, "per_nm²": 1.0, "each_further_copy_eV": {"rev-vdW-DF2": 3.28, "r²SCAN+rVV10": 3.69, "optB88-vdW": 3.32, "RPBE": 4.39, "range": "1.11 eV, 30% of their mean size (0.41 eV without RPBE)", "signs": "agree"}, "mean_of_all_copies_eV": {"rev-vdW-DF2": 3.27, "r²SCAN+rVV10": 3.69, "optB88-vdW": 3.32, "RPBE": 4.38}, "in_rev-vdW-DF2": {"copies_by_their_bonds": {"Nb to 2 Nb and 5 Si": 2}, "bonds_to_the_slab_Å": {"Nb–Nb": "3.17 to 3.35", "Nb–Si": "2.57 to 2.76"}, "to_the_nearest_other_copy_Å": "7.37", "mean_bader_charge_e": 0.68, "work_function_eV": 4.17, "largest_move_of_a_slab_atom_Å": 0.47, "structure_Å": "Nb 10.68 1.81 1.00; C 10.11 2.56 3.24; C 9.68 1.21 3.12; C 10.84 0.40 2.94; C 11.98 1.25 2.94; C 11.52 2.59 3.13; Nb 2.80 8.94 1.00; C 2.23 9.70 3.24; C 1.79 8.35 3.12; C 2.95 7.53 2.94; C 4.10 8.38 2.94; C 3.65 9.72 3.13"}}, {"copies": 3, "per_nm²": 1.5, "each_further_copy_eV": {"rev-vdW-DF2": 3.64, "r²SCAN+rVV10": 4.15, "optB88-vdW": 3.64, "RPBE": 5.13, "range": "1.49 eV, 36% of their mean size (0.51 eV without RPBE)", "signs": "agree"}, "mean_of_all_copies_eV": {"rev-vdW-DF2": 3.39, "r²SCAN+rVV10": 3.84, "optB88-vdW": 3.43, "RPBE": 4.63}, "in_rev-vdW-DF2": {"copies_by_their_bonds": {"Nb to 2 Nb and 5 Si": 3}, "bonds_to_the_slab_Å": {"Nb–Nb": "3.04 to 3.48", "Nb–Si": "2.56 to 2.93"}, "to_the_nearest_other_copy_Å": "3.33 to 3.37", "mean_bader_charge_e": 0.63, "work_function_eV": 4.07, "largest_move_of_a_slab_atom_Å": 0.42, "structure_Å": "Nb 10.53 1.66 1.00; C 9.53 2.10 3.19; C 10.93 2.29 3.31; C 11.57 1.03 3.09; C 10.55 0.07 2.83; C 9.29 0.74 2.90; Nb 2.87 9.10 1.00; C 4.38 9.29 2.87; C 3.55 10.46 2.87; C 2.22 10.05 3.15; C 2.21 8.64 3.31; C 3.55 8.17 3.14; Nb 13.99 5.23 0.99; C 15.42 5.50 2.93; C 15.26 4.10 2.72; C 13.88 3.78 2.93; C 13.19 4.99 3.23; C 14.14 6.05 3.23"}}, {"copies": 4, "per_nm²": 2.0, "mean_of_all_copies_eV": {"rev-vdW-DF2": 3.47, "r²SCAN+rVV10": 3.93, "optB88-vdW": 3.48, "RPBE": 4.78}, "in_rev-vdW-DF2": {"copies_by_their_bonds": {"Nb to 2 Nb and 5 Si": 3, "Nb to 3 Nb and 3 Si": 1}, "bonds_to_the_slab_Å": {"Nb–Nb": "2.85 to 3.48", "Nb–Si": "2.53 to 2.87"}, "to_the_nearest_other_copy_Å": "3.30 to 3.73", "mean_bader_charge_e": 0.57, "work_function_eV": 3.98, "largest_move_of_a_slab_atom_Å": 1.33, "structure_Å": "Nb 13.84 5.39 1.00; C 14.28 6.47 3.10; C 15.06 5.28 3.06; C 14.17 4.17 3.05; C 12.83 4.69 3.09; C 12.91 6.10 3.13; Nb 2.89 8.99 1.01; C 4.23 8.31 2.93; C 4.37 9.72 2.82; C 3.10 10.31 3.02; C 2.16 9.26 3.28; C 2.87 8.03 3.23; Nb 5.24 2.07 0.63; C 5.39 3.76 2.36; C 4.16 3.05 2.55; C 4.47 1.70 2.90; C 5.88 1.58 2.93; C 6.45 2.84 2.61; Nb 9.23 15.83 1.01; C 8.96 14.08 2.71; C 8.20 15.22 3.11; C 9.11 16.28 3.38; C 10.43 15.81 3.12; C 10.33 14.45 2.70"}}, {"copies": 5, "per_nm²": 2.4, "mean_of_all_copies_eV": {"rev-vdW-DF2": 3.57, "r²SCAN+rVV10": 4.05, "optB88-vdW": 3.55, "RPBE": 4.9}, "in_rev-vdW-DF2": {"copies_by_their_bonds": {"Nb to 2 Nb and 5 Si": 3, "Nb to 2 Nb and 4 Si": 1, "Nb to 3 Nb and 3 Si": 1}, "bonds_to_the_slab_Å": {"Nb–Nb": "2.79 to 3.47", "Nb–Si": "2.53 to 2.91"}, "to_the_nearest_other_copy_Å": "3.27 to 3.72", "mean_bader_charge_e": 0.56, "work_function_eV": 3.94, "largest_move_of_a_slab_atom_Å": 1.32, "structure_Å": "Nb 7.89 8.77 0.88; C 8.62 9.90 2.92; C 7.36 9.30 3.18; C 7.52 7.89 3.08; C 8.89 7.61 2.78; C 9.57 8.86 2.68; Nb 13.85 5.39 1.00; C 14.24 6.42 3.15; C 15.11 5.28 3.06; C 14.29 4.12 3.00; C 12.93 4.54 3.07; C 12.90 5.95 3.17; Nb 2.79 9.10 1.00; C 3.91 8.84 3.13; C 3.81 10.25 2.92; C 2.45 10.61 2.92; C 1.68 9.42 3.13; C 2.59 8.33 3.28; Nb 5.25 2.05 0.62; C 4.52 1.67 2.90; C 5.94 1.58 2.92; C 6.47 2.86 2.59; C 5.38 3.74 2.36; C 4.17 3.01 2.56; Nb 9.22 15.81 1.01; C 8.22 15.28 3.15; C 9.22 16.27 3.39; C 10.49 15.70 3.09; C 10.28 14.35 2.67; C 8.88 14.09 2.73"}}, {"copies": 6, "per_nm²": 2.9, "mean_of_all_copies_eV": {"rev-vdW-DF2": 3.73, "r²SCAN+rVV10": 4.22, "optB88-vdW": 3.7, "RPBE": 5.19}, "in_rev-vdW-DF2": {"copies_by_their_bonds": {"Nb to 2 Nb and 5 Si": 3, "Nb to 3 Nb and 3 Si": 2, "Nb to 3 Nb and 4 Si": 1}, "bonds_to_the_slab_Å": {"Nb–Nb": "2.82 to 3.49", "Nb–Si": "2.43 to 2.95"}, "to_the_nearest_other_copy_Å": "3.27 to 3.76", "mean_bader_charge_e": 0.53, "work_function_eV": 3.92, "largest_move_of_a_slab_atom_Å": 1.53, "structure_Å": "Nb 10.84 1.82 1.00; C 11.02 3.06 3.09; C 12.33 2.59 2.79; C 12.31 1.16 2.83; C 11.00 0.75 3.19; C 10.19 1.92 3.34; Nb 2.58 8.71 1.05; C 1.75 8.11 3.24; C 2.80 9.06 3.44; C 4.02 8.46 3.02; C 3.73 7.16 2.55; C 2.33 6.92 2.71; Nb 5.09 2.20 0.58; C 4.20 2.54 2.84; C 5.47 1.92 2.98; C 6.46 2.81 2.49; C 5.80 3.99 2.04; C 4.40 3.81 2.25; Nb 0.93 12.09 0.88; C -0.35 12.62 2.92; C 0.28 13.82 2.49; C 1.68 13.64 2.60; C 1.92 12.32 3.07; C 0.66 11.69 3.27; Nb 11.97 8.74 1.06; C 11.22 9.90 3.03; C 10.14 9.05 2.63; C 10.58 7.70 2.75; C 11.92 7.71 3.24; C 12.31 9.07 3.42; Nb 6.07 12.31 1.01; C 5.44 11.40 3.17; C 6.77 10.97 2.90; C 7.60 12.13 2.87; C 6.77 13.27 3.12; C 5.44 12.81 3.31"}}, {"copies": 7, "per_nm²": 3.4, "mean_of_all_copies_eV": {"rev-vdW-DF2": 3.92, "r²SCAN+rVV10": 4.43, "optB88-vdW": 3.89, "RPBE": 5.46}, "in_rev-vdW-DF2": {"copies_by_their_bonds": {"Nb to 2 Nb and 5 Si": 3, "Nb to 3 Nb and 4 Si": 1, "Nb to 1 Nb and 3 Si": 1, "Nb to 2 Nb and 3 Si": 1, "Nb to 3 Nb and 3 Si": 1}, "bonds_to_the_slab_Å": {"Nb–Nb": "2.92 to 3.45", "Nb–Si": "2.43 to 2.95"}, "to_the_nearest_other_copy_Å": "2.84 to 3.74", "contacts_of_bonding_length_between_copies": {"Nb–Nb": 2}, "mean_bader_charge_e": 0.49, "work_function_eV": 3.88, "largest_move_of_a_slab_atom_Å": 1.54, "structure_Å": "Nb 6.10 12.38 0.99; C 7.38 11.39 2.79; C 7.49 12.80 2.91; C 6.20 13.33 3.19; C 5.29 12.24 3.26; C 6.02 11.04 3.01; Nb 11.95 8.70 1.09; C 11.03 9.78 3.03; C 12.25 9.17 3.44; C 12.09 7.75 3.32; C 10.77 7.50 2.84; C 10.12 8.74 2.67; Nb 2.54 4.09 1.32; C 0.99 2.69 2.49; C 0.40 3.98 2.51; C 1.19 4.81 3.33; C 2.28 4.05 3.82; C 2.16 2.73 3.30; Nb 2.49 9.04 1.08; C 3.75 8.51 3.08; C 3.08 9.73 3.36; C 1.68 9.47 3.38; C 1.48 8.10 3.09; C 2.76 7.51 2.91; Nb 5.19 5.07 1.01; C 7.25 5.16 2.37; C 6.65 3.88 2.54; C 5.41 4.07 3.22; C 5.25 5.47 3.44; C 6.38 6.14 2.92; Nb 10.70 1.89 1.01; C 11.39 3.26 2.91; C 12.11 2.03 2.98; C 11.18 0.99 3.22; C 9.88 1.58 3.32; C 10.02 2.98 3.13; Nb 0.93 12.17 0.82; C 1.50 12.53 3.27; C 0.09 12.58 3.13; C -0.23 13.68 2.29; C 1.01 14.28 1.88; C 2.07 13.59 2.53"}}, {"copies": 8, "per_nm²": 3.9, "mean_of_all_copies_eV": {"rev-vdW-DF2": 4.12, "r²SCAN+rVV10": 4.64, "optB88-vdW": 4.1, "RPBE": 5.74}, "in_rev-vdW-DF2": {"copies_by_their_bonds": {"Nb to 2 Nb and 5 Si": 4, "Nb to 1 Nb and 3 Si": 2, "Nb to 2 Nb and 4 Si": 2}, "bonds_to_the_slab_Å": {"Nb–Nb": "2.88 to 3.37", "Nb–Si": "2.51 to 3.02"}, "to_the_nearest_other_copy_Å": "2.92 to 2.97", "contacts_of_bonding_length_between_copies": {"Nb–Nb": 4}, "mean_bader_charge_e": 0.45, "work_function_eV": 3.65, "largest_move_of_a_slab_atom_Å": 0.49, "structure_Å": "Nb -0.56 0.64 1.41; C 1.76 1.03 2.02; C 1.39 -0.14 2.74; C 0.41 0.24 3.70; C 0.17 1.63 3.56; C 1.00 2.12 2.51; Nb 5.90 7.77 1.41; C 8.21 8.16 2.03; C 7.84 6.99 2.75; C 6.86 7.38 3.70; C 6.62 8.76 3.56; C 7.46 9.25 2.51; Nb 10.66 1.76 1.12; C 10.98 1.32 3.53; C 9.90 0.56 3.01; C 8.87 1.46 2.63; C 9.30 2.78 2.96; C 10.58 2.69 3.53; Nb 2.77 8.90 1.12; C 3.09 8.46 3.53; C 2.01 7.69 3.01; C 0.98 8.60 2.63; C 1.41 9.92 2.95; C 2.69 9.83 3.53; Nb 13.75 5.48 1.05; C 14.06 4.97 3.47; C 12.95 4.28 2.90; C 11.94 5.23 2.58; C 12.43 6.51 2.97; C 13.71 6.34 3.53; Nb 5.86 12.61 1.05; C 6.17 12.09 3.46; C 5.06 11.41 2.90; C 4.06 12.37 2.59; C 4.55 13.65 2.97; C 5.84 13.46 3.53; Nb 4.68 5.10 0.99; C 5.81 4.57 3.16; C 5.52 3.34 2.54; C 4.10 3.23 2.43; C 3.52 4.41 2.97; C 4.58 5.25 3.43; Nb 11.14 12.23 0.99; C 10.56 10.36 2.43; C 11.98 10.47 2.53; C 12.27 11.70 3.15; C 11.04 12.38 3.43; C 9.98 11.54 2.97"}}, {"copies": 9, "per_nm²": 4.4, "mean_of_all_copies_eV": {"rev-vdW-DF2": 4.67, "r²SCAN+rVV10": 5.18, "optB88-vdW": 4.63, "RPBE": 6.39}, "in_rev-vdW-DF2": {"copies_by_their_bonds": {"Nb to 2 Nb and 5 Si": 3, "Nb to 1 Nb and 3 Si": 3, "C to 1 Nb; H to 1 Nb; Nb to 3 Nb and 3 Si": 1, "Nb to 2 Nb and 3 Si": 1, "Nb to 3 Nb and 4 Si": 1}, "bonds_to_the_slab_Å": {"C–Nb": "2.52", "H–Nb": "2.13", "Nb–Nb": "2.83 to 3.63", "Nb–Si": "2.48 to 3.13"}, "to_the_nearest_other_copy_Å": "2.48 to 3.17", "contacts_of_bonding_length_between_copies": {"C–Nb": 2, "H–Nb": 2, "Nb–Nb": 1}, "mean_bader_charge_e": 0.44, "work_function_eV": 3.7, "largest_move_of_a_slab_atom_Å": 1.72, "structure_Å": "Nb 6.02 12.36 1.04; C 5.57 11.51 4.65; C 6.31 12.35 5.48; C 6.75 13.46 4.73; C 6.28 13.32 3.41; C 5.55 12.08 3.34; Nb 2.53 9.28 1.07; C 2.79 10.47 3.18; C 3.86 9.56 3.07; C 3.34 8.24 3.11; C 1.94 8.35 3.25; C 1.59 9.71 3.30; Nb 10.32 13.24 1.67; C 9.64 11.03 2.17; C 11.05 11.13 2.37; C 11.25 11.96 3.52; C 9.96 12.34 4.01; C 8.99 11.76 3.19; Nb 10.81 1.87 1.03; C 10.28 2.82 3.26; C 11.54 3.34 2.83; C 12.45 2.25 2.72; C 11.74 1.05 3.02; C 10.40 1.43 3.40; Nb 2.73 4.50 1.37; C 1.05 5.41 2.78; C 2.16 5.31 3.66; C 2.43 3.94 3.84; C 1.53 3.18 3.06; C 0.66 4.10 2.41; Nb 0.51 12.48 0.58; C 1.88 13.49 2.27; C 1.32 14.46 1.37; C -0.08 14.55 1.65; C -0.38 13.61 2.66; C 0.82 12.95 3.03; Nb 5.79 7.44 1.31; C 7.96 7.99 2.09; C 7.75 6.61 2.39; C 6.71 6.54 3.37; C 6.32 7.87 3.68; C 7.08 8.76 2.89; Nb 12.06 8.76 1.62; C 11.97 8.87 4.04; C 13.00 7.94 3.76; C 12.42 6.84 3.09; C 11.01 7.07 2.99; C 10.73 8.32 3.58; Nb 5.98 1.95 0.88; C 4.75 2.18 3.03; C 5.82 1.29 3.23; C 7.03 2.02 3.04; C 6.69 3.36 2.72; C 5.28 3.46 2.73"}}, {"copies": 10, "per_nm²": 4.9, "mean_of_all_copies_eV": {"rev-vdW-DF2": 4.82, "r²SCAN+rVV10": 5.34, "optB88-vdW": 4.8, "RPBE": 6.57}, "in_rev-vdW-DF2": {"copies_by_their_bonds": {"Nb to 2 Nb and 5 Si": 4, "Nb to 3 Nb and 4 Si": 2, "Nb to 2 Nb and 3 Si": 2, "C to 1 Nb; H to 1 Nb; Nb to 3 Nb and 3 Si": 2}, "bonds_to_the_slab_Å": {"C–Nb": "2.49", "H–Nb": "2.08", "Nb–Nb": "2.90 to 3.68", "Nb–Si": "2.48 to 3.29"}, "to_the_nearest_other_copy_Å": "2.64 to 3.02", "contacts_of_bonding_length_between_copies": {"Nb–Nb": 4, "H–Nb": 2}, "mean_bader_charge_e": 0.42, "work_function_eV": 4.17, "largest_move_of_a_slab_atom_Å": 1.51, "structure_Å": "Nb 8.92 5.13 1.30; C 9.10 4.75 5.90; C 7.69 4.72 5.64; C 7.50 4.43 4.31; C 8.79 4.32 3.64; C 9.77 4.49 4.73; Nb 2.44 0.63 1.42; C 0.89 0.07 3.14; C 2.10 0.17 3.86; C 2.56 1.49 3.77; C 1.65 2.24 2.99; C 0.61 1.35 2.60; Nb 5.67 12.62 1.10; C 4.46 11.70 2.97; C 4.34 13.10 3.13; C 5.62 13.63 3.38; C 6.54 12.54 3.42; C 5.81 11.36 3.17; Nb 2.94 8.53 1.07; C 2.82 8.78 3.53; C 4.16 8.51 3.22; C 4.23 7.22 2.62; C 2.91 6.68 2.59; C 2.04 7.69 3.12; Nb 8.90 7.77 1.42; C 7.34 7.21 3.14; C 8.55 7.30 3.86; C 9.02 8.62 3.77; C 8.10 9.37 2.99; C 7.06 8.49 2.60; Nb 10.83 1.39 1.07; C 10.71 1.65 3.53; C 12.05 1.37 3.22; C 12.12 0.09 2.62; C 10.80 -0.45 2.59; C 9.93 0.55 3.13; Nb 1.03 12.27 1.30; C 1.21 11.88 5.90; C -0.20 11.85 5.64; C -0.39 11.56 4.31; C 0.91 11.45 3.63; C 1.88 11.62 4.73; Nb 13.55 5.48 1.10; C 12.34 4.56 2.97; C 12.22 5.96 3.13; C 13.51 6.49 3.38; C 14.43 5.41 3.42; C 13.70 4.22 3.17; Nb 11.48 9.18 0.56; C 12.79 10.84 1.38; C 11.49 11.31 1.74; C 10.98 10.44 2.71; C 11.94 9.42 2.96; C 13.08 9.67 2.17; Nb 5.03 2.05 0.56; C 6.63 2.54 2.17; C 5.49 2.28 2.96; C 4.53 3.30 2.71; C 5.04 4.18 1.74; C 6.34 3.71 1.37"}}], "denser_layers": "The search stopped once further copies bound over 3.5 eV more weakly than a lone one on PET-MAD. The last rows may lie past any real saturation.", "unevenness": "In rev-vdW-DF2 these counts lie above patches of a thinner and a denser layer: 9 (1.48 eV a cell). Either the copies gather into islands, or the denser layer rebuilds the face, or the cell or the search missed a lower arrangement.", "whether_the_methods_agree_on_further_copies": {"margin_eV": 0.05, "on_each_member's_sign": {"agree": 3, "disagree": 0}, "on_each_pair's_order": {"agree": 2, "disagree": 0, "too_close_to_tell": 1}}, "doubts": ["Some of these results are doubtful; see the notes after them."], "notes_on_the_results": {"doubts": ["With 4, 5, 6, 7, 9, 10 in the cell, atoms of the slab move by up to 1.7 Å, which the listed structures don't show. So those energies include a lifting of atoms or a rebuilding of the face, which wasn't searched for itself. They can lie several eV a cell above the lowest, so no further copy's energy is listed between such a row and the next."]}, "run_times": ["a search for a fragment's layers with the learned potential PET-MAD (226 atoms): 8,787 s on 16 vCPUs (AMD EPYC).", "anneals by molecular dynamics, and relaxations with a learned potential, and not DFT, 10 runs (127 to 226 atoms): 116 to 165 s each on one shared H100.", "relaxations with a learned potential, and not DFT, 10 runs (127 to 226 atoms): 2 to 4 s each on one shared H100.", "rev-vdW-DF2 relaxation of a slab in our DFT code, 36 runs (116 to 215 atoms): 73 to 2,021 s each on 16 vCPUs (AMD EPYC, Intel Xeon).", "rev-vdW-DF2 single point on a slab in our DFT code, with a search for lower electronic states, 12 runs (116 to 226 atoms): 57 to 589 s each on 16 vCPUs (AMD EPYC).", "r²SCAN+rVV10 single point on a slab in our DFT code, with a search for lower electronic states, 11 runs (116 to 226 atoms): 131 to 269 s each on 16 vCPUs (AMD EPYC, Intel Xeon).", "optB88-vdW single point on a slab in our DFT code, with a search for lower electronic states, 11 runs (116 to 226 atoms): 49 to 89 s each on 16 vCPUs (AMD EPYC).", "RPBE single point on a slab in our DFT code, with a search for lower electronic states, 11 runs (116 to 226 atoms): 39 to 70 s each on 16 vCPUs (AMD EPYC).", "rev-vdW-DF2 relaxation of a slab in our DFT code, 4 runs (226 atoms): 295 to 1,054 s each on 32 vCPUs (AMD EPYC, Intel Xeon)."]}